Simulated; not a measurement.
{"formula": "Ca2NF", "space_group": "Fd-3m", "property": "Seebeck coefficient against doping and temperature", "of": {"carriers": "holes"}, "method": {"name": "Boltzmann equation at a constant relaxation time, on HSE06's bands with spin–orbit coupling, as our own script fitted them to its levels and r²SCAN's", "program": "The DFT code and BoltzTraP2 26.3.1"}, "notes": ["BoltzTraP2 interpolated the bands from 56 k-points that symmetry leaves distinct, and misses further points near the edges by about 2 meV.", "Each mass is that of one parabolic band with as many holes and the same conductivity or Seebeck coefficient.", "While one sign of carrier conducts, the coefficient depends on how the relaxation time changes with energy, and not on its length. The second set of values has scattering in proportion to the density of states, which in doped crystals missed measurements by more, nearly always falling short, and sometimes had the wrong sign.", "Doping only moves the Fermi level in the static crystal's bands, which is crude at 10²¹ per cm³. Phonon drag and polarons are left out, and whether the crystal can be so doped or so heated isn't calculated.", "The remaining notes are on the crystal's structure and ground state.", "The gap in r²SCAN is typically 20 to 30% too narrow, by our tests."], "caution": "Some of these results are doubtful; see the notes after them.", "structure": {"origin_choice": 2, "cell": {"a": 9.93}, "sites": [["Ca", "32e", 0.2396, 0.2396, 0.2396], ["N", "16c", 0, 0, 0], ["F", "16d", 0.5, 0.5, 0.5]], "relaxed_in": "r²SCAN", "starting_structure": "a calculated one from the Open Quantum Materials Database"}, "values": {"net_doping_per_cm3": [1e+18, 1e+19, 1e+20, 1e+21], "seebeck_coefficient_microvolt_per_K": {"300 K": [844, 646, 448, 254], "600 K": [900, 701, 503, 304], "900 K": [924, 725, 527, 328]}, "seebeck_coefficient_with_scattering_by_density_of_states_microvolt_per_K": {"300 K": [793, 595, 398, 213], "600 K": [919, 721, 523, 329], "900 K": [958, 760, 562, 364]}, "conductivity_over_relaxation_time_1e18_per_ohm_m_s": {"300 K": [0.0052, 0.052, 0.52, 4.9], "600 K": [0.0038, 0.038, 0.38, 3.7], "900 K": [0.0032, 0.032, 0.32, 3.1]}, "fermi_level_below_the_valence_band_top_eV": {"300 K": [-0.2, -0.14, -0.08, -0.01], "600 K": [-0.45, -0.33, -0.21, -0.08], "900 K": [-0.7, -0.53, -0.35, -0.16]}, "conductivity_mass_in_electron_masses": {"300 K": [5.4, 5.4, 5.5, 5.7], "600 K": [7.5, 7.5, 7.5, 7.7], "900 K": [8.8, 8.8, 8.8, 8.9]}, "seebeck_mass_in_electron_masses": {"300 K": [15, 15, 15, 15], "600 K": [12, 12, 12, 11], "900 K": [9.3, 9.3, 9.3, 9.1]}, "highest_power_factor_over_relaxation_time_1e10_W_per_m_K2_s": {"300 K": 32, "600 K": 34, "900 K": 34}, "doping_at_that_power_factor_per_cm3": {"300 K": 1e+21, "600 K": 1e+21, "900 K": 1e+21}, "seebeck_coefficient_at_that_power_factor_microvolt_per_K": {"300 K": 254, "600 K": 304, "900 K": 328}, "gap_of_these_bands_eV": 2.99}, "ground_state": {"method": "r²SCAN", "program": "dft", "energy_above_hull_meV_per_atom": 0, "magnetic_order": "none"}, "notes_on_the_results": {"notes": ["The holes are so heavy that they may hop rather than move in bands, which the calculation assumes.", "The bands are r²SCAN's, corrected by a fit to HSE06's own levels at 33 k-points. Near the edges the fit misses a point that is left out of it by about 2 meV, on average.", "The bands have a gap of 2.99 eV, against a gap of 2.28 eV in r²SCAN with spin–orbit coupling.", "Within 0.3 eV of their top, the valence bands have maxima at L (one valley), at Γ (one valley, shared by 2 bands) and at Γ (one valley, shared by 3 bands, 0.04 eV lower). Valleys with a barrier of under 15 meV between them count as one.", "The highest power factor is sought among the dopings of 10¹⁷ to 10²¹ per cm³ that give the coefficient the carriers' own sign, and leave the Fermi level within 0.5 eV of the gap. At 300, 600 and 900 K it is still rising at one of those limits."], "on_the_method": {"known_error": "In our only tests with gaps over 1 eV in r²SCAN, on three oxides and TiCoSb, whose gaps reach 2.2 eV, it fell short of all 14 measured coefficients, typically by a third."}}, "run_times": {"this_property": ["r²SCAN+SOC single point with band energies, 6 runs (16 atoms, 4×4×4 k-mesh): from 6 s (bands at 2 k-points) to 23 s (bands at 52 k-points) on 16 vCPUs (AMD EPYC), summing to 65 s.", "Gaussian-process model of a hybrid's correction to the bands, 3 runs: 1 s each on 4 vCPUs (Intel Xeon), summing to 3 s.", "HSE06+SOC single point with band energies, 2 runs (16 atoms, 16 k-points, light settings): 2.0 min (bands at 12 k-points) and 2.7 min (bands at 18 k-points) on 16 vCPUs (AMD EPYC).", "BoltzTraP2, band interpolation and Boltzmann transport (16 atoms, 16 bands, 56 irreducible k-points): 6 s on 4 vCPUs (Intel Xeon).", "BoltzTraP2, band interpolation and search for valleys (16 atoms, 16 bands, 56 irreducible k-points): 2 s on 4 vCPUs (Intel Xeon).", "Together these used 93 vCPU-minutes."]}}